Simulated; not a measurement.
{"material": "amorphous SiO₂/largely crystalline HfO₂ with an oxide layer of Ta, at 10.9×10¹⁴ cations/cm²", "family": "thinner and thicker dipole layers between amorphous silica and largely crystalline hafnia", "design": {"dopant": "Ta", "codopant": null, "share": 50, "cations": 12}, "added_cations_1e14_per_cm2": {"Ta": 10.88}, "method": "Learned potentials made this structure. NEP89 quenched the two films, and PET-MAD relaxed them, and then, with every mass set to 25 u, melted the middle of the stack at 5000 K, held it at 3200 K for 4.5 ps, cooled it to 1400 K in 9 ps and then to 100 K, and relaxed it. r²SCAN at 500 eV (PAW, Γ point, dipole correction) then relaxed it for up to 12 steps, towards 0.12 eV/Å. Atoms tagged 0 stayed where the potentials put them, and those tagged 2 moved as one body. The undoped stacks' and crystalline oxides' values were calculated beforehand in the DFT code, with the same PAW files. A threshold shift is the vacuum step of a blank, which is the same stack with a layer of HfO₂, less this stack's. The blank's layer has as many cations as this one. What HSE06 adds to the blank is taken from a blank with eight. No cell was tested for whether bonds still join the silica to the hafnia.", "check_against_measurements": "At this dose the method failed its check. With La, Al and Y, mean shifts from the blank were 0.37 V off, where predicting no shift gives 0.29, though the three came out in the measured order. From the stack with no layer, which wasn't the check's zero, they were 0.20 V off. The measured values were interpolated or scaled from other doses, and the other elements and quantities are unchecked at this one. Measured with Ta alone, in other stacks: about +0.1 V from a cap of unknown dose (Sato et al., VLSI Symposium 2008).", "limits": "There is no silicon channel, gate metal or fixed charge, and the layer was put at the interface by hand. The potentials have no explicit long-range electrostatics. PET-MAD's energies favour large dipoles more than r²SCAN's do, so it probably exaggerates differences between layers. The slab's free faces can set its gap. The melt's height is fixed by an assumed volume for each oxide, which the added thickness mostly repeats.", "note": "This is one small glass. Its step scatters from glass to glass by 0.6 to 1.2 V, depending on the layer, so only the mean of many is a prediction. A state's shares are as the DFT code divides it among the atoms, and another division would give other shares.", "zero_of_the_shifts": "The blank only adds HfO₂ to HfO₂, which should shift nothing, yet its vacuum step lies 0.41 ± 0.05 V from that of the stack with no layer, for an unknown cause. So the zero of these shifts is unsure by about that much, and those from the blank were mostly more negative than the measured ones. This layer's mean shift is negative from the blank and positive from the stack with no layer, so the calculation doesn't show which way it moves a threshold.", "threshold_shift_of_all_cells_V": {"mean": -0.365, "standard_error": 0.061, "cells": 128, "mean_from_the_stack_with_no_layer": 0.045}, "r2SCAN": {"vacuum_step_hafnia_less_silica_eV": -1.149, "slab_gap_eV": 3.336, "highest_filled_state_shares": {"O": 0.95, "Si": 0.0, "Hf": 0.05, "Ta": 0.0}, "lowest_empty_state_shares": {"O": 0.35, "Si": 0.04, "Hf": 0.0, "Ta": 0.61}, "threshold_shift_V": -1.173, "largest_force_left_eV_per_angstrom": 0.109, "dopants": {"Ta": {"effective_coordination_number": 5.12, "oxygen_bond_angstrom": 1.947, "share_of_its_oxygens_on_Si": 0.29, "share_of_its_oxygens_on_Hf": 0.54}}, "Si_O_Si_bridges": 40, "oxygens_on_one_Si": 16, "O_O_bonds": 0}, "structure_from_the_learned_potentials": {"cell_angstrom": [10.5, 10.5, 32.0], "elements": "O O O O O Si Si O Si Si Si Si O O O O O O Si O O O Si O Si Si O Si Si O O O O O O Si O O O O Si O O O O Si Si Si O O O Si Si Si O O O O O O O Si O O O Si O O Si Si O O Hf Hf O Hf Hf O Hf O O O O O Hf O O O O Hf O O Hf Hf Hf Hf Hf O Hf O O Hf Hf O O O O O O O O Hf O O Hf O Hf O O O O O Hf O O Hf O O O O O Hf O O O O Hf O Hf O O O Hf O O Ta O O O O Ta O O O O O O O O Ta O O Ta O Ta Ta O O O O Ta Ta O O O Ta O Ta O Ta O O O Ta O O", "tags": "111000101010110100111100010011000101110011101011010100111101110001110000212121122211121111122121111122212111222222222221211111122122211121121222111111111111111111111111111111111111111111", "positions_angstrom": [[7.726, 0.562, 10.367], [1.29, 7.894, 9.999], [9.58, 5.067, 12.989], [3.056, 2.138, 5.588], [9.836, 2.84, 7.88], [6.588, 8.017, 8.837], [6.871, 2.005, 16.629], [6.633, 6.939, 7.633], [2.809, 8.245, 9.622], [5.746, 5.693, 7.145], [4.576, 3.637, 11.276], [9.728, 3.36, 6.326], [8.979, 7.601, 13.282], [8.99, 6.11, 15.679], [7.892, 8.933, 8.682], [1.412, 0.725, 12.425], [4.562, 0.267, 6.755], [6.863, 2.815, 7.82], [6.02, 6.438, 11.562], [8.275, 2.954, 11.802], [6.871, 1.01, 12.86], [6.339, 7.226, 10.195], [1.737, 2.535, 6.421], [1.404, 1.349, 7.497], [3.181, 6.99, 7.0], [0.634, 6.435, 10.228], [0.522, 5.616, 8.83], [4.098, 9.515, 7.622], [8.917, 6.348, 12.276], [5.1, 10.009, 16.297], [2.936, 9.624, 8.773], [5.341, 8.984, 8.511], [10.031, 4.957, 6.451], [9.964, 9.659, 10.557], [1.696, 6.51, 6.599], [0.211, 0.457, 11.322], [3.14, 8.052, 13.427], [3.708, 8.432, 10.936], [3.284, 7.019, 8.635], [5.412, 4.876, 8.506], [3.592, 0.03, 16.173], [0.566, 1.4, 10.016], [4.989, 5.183, 11.508], [1.871, 3.975, 7.19], [3.062, 3.586, 10.697], [6.883, 3.196, 6.226], [1.784, 4.103, 11.566], [9.656, 3.564, 12.431], [3.531, 8.483, 6.499], [0.281, 3.57, 11.247], [0.426, 2.668, 5.465], [4.284, 8.601, 12.418], [5.512, 3.273, 8.62], [0.095, 1.511, 8.453], [9.656, 6.626, 10.86], [7.41, 5.848, 12.054], [1.644, 5.698, 11.286], [10.258, 2.75, 13.695], [6.562, 4.777, 6.096], [2.651, 9.214, 16.128], [4.677, 10.105, 12.835], [8.739, 10.055, 9.521], [9.449, 0.382, 8.355], [4.343, 6.039, 6.42], [8.344, 2.953, 5.618], [8.018, 1.326, 11.782], [5.525, 2.899, 10.188], [3.164, 0.869, 17.51], [0.892, 5.282, 7.291], [4.426, 1.811, 6.378], [4.299, 2.592, 7.802], [5.72, 2.302, 5.53], [7.306, 1.825, 26.104], [0.331, 0.517, 22.437], [2.054, 0.682, 26.524], [0.922, 6.028, 22.206], [3.806, 1.832, 26.104], [5.584, 4.36, 22.89], [7.921, 8.252, 22.474], [2.051, 5.935, 26.532], [0.303, 3.085, 24.525], [9.054, 8.375, 26.473], [9.514, 6.926, 22.15], [3.414, 0.949, 14.774], [3.416, 2.92, 22.396], [5.558, 0.681, 26.527], [8.248, 9.722, 19.046], [3.528, 9.843, 20.783], [1.875, 9.711, 22.903], [6.308, 9.391, 17.836], [10.237, 10.173, 20.633], [0.301, 5.61, 24.717], [3.801, 7.085, 26.102], [3.382, 8.464, 22.427], [9.054, 9.743, 24.995], [7.267, 3.009, 22.356], [8.653, 5.498, 20.823], [7.249, 9.832, 21.396], [10.097, 8.84, 18.945], [9.265, 9.627, 22.989], [9.051, 5.933, 26.535], [0.303, 1.828, 26.105], [5.555, 9.746, 24.999], [5.244, 9.412, 22.74], [5.553, 5.937, 26.531], [3.969, 4.065, 20.805], [1.857, 9.196, 18.882], [2.081, 4.416, 22.875], [7.306, 0.36, 24.707], [5.553, 3.123, 26.479], [9.054, 3.12, 26.487], [2.053, 9.749, 24.995], [2.05, 8.376, 26.468], [0.303, 8.336, 24.515], [7.304, 7.082, 26.104], [0.303, 0.363, 24.709], [9.053, 4.492, 25.012], [7.313, 3.083, 24.526], [5.55, 8.378, 26.474], [8.442, 2.376, 16.21], [3.804, 8.337, 24.516], [9.061, 1.629, 21.999], [0.221, 3.524, 19.082], [4.044, 1.7, 20.0], [9.813, 7.823, 17.165], [4.418, 3.466, 18.827], [8.716, 4.371, 22.69], [7.308, 8.332, 24.517], [3.802, 5.609, 24.719], [5.253, 5.363, 19.107], [3.807, 0.363, 24.711], [5.554, 4.497, 25.009], [2.055, 3.123, 26.479], [5.569, 10.256, 19.354], [0.153, 4.704, 20.673], [2.149, 5.809, 15.325], [0.302, 7.084, 26.101], [9.231, 2.112, 19.218], [5.392, 5.508, 21.187], [9.052, 0.676, 26.525], [0.845, 7.955, 14.782], [7.305, 5.609, 24.718], [2.051, 4.496, 25.008], [3.805, 3.085, 24.522], [4.68, 7.91, 18.323], [9.347, 0.614, 16.194], [7.356, 0.461, 16.999], [0.348, 4.634, 17.378], [5.512, 7.569, 12.596], [4.712, 2.714, 12.64], [2.78, 7.582, 15.166], [4.108, 7.135, 20.932], [1.519, 7.176, 20.556], [1.26, 1.631, 19.506], [6.912, 5.256, 16.918], [9.094, 7.098, 19.414], [5.969, 2.616, 17.803], [2.148, 3.524, 13.038], [2.285, 6.998, 23.084], [8.581, 6.169, 17.583], [2.382, 3.648, 18.514], [7.013, 4.257, 20.767], [5.195, 1.257, 13.685], [1.94, 3.03, 15.638], [5.35, 6.202, 17.319], [2.672, 0.544, 19.323], [9.439, 0.784, 12.298], [4.522, 7.03, 15.773], [1.878, 1.736, 22.156], [6.857, 1.657, 20.68], [9.579, 7.815, 15.096], [1.449, 1.99, 14.032], [8.77, 9.544, 15.293], [7.064, 7.5, 17.604], [4.164, 4.6, 16.976], [2.927, 7.601, 19.308], [2.476, 6.44, 17.991], [8.521, 0.769, 20.269], [5.974, 1.983, 15.235], [5.456, 0.216, 21.222], [8.813, 4.726, 18.82], [10.228, 10.486, 17.639], [6.999, 6.782, 21.41], [2.134, 4.526, 16.727], [5.168, 1.685, 22.458], [0.416, 0.839, 15.181]]}, "structure_after_r2SCAN": {"cell_angstrom": [10.5, 10.5, 32.0], "elements": "O O O O O Si Si O Si Si Si Si O O O O O O Si O O O Si O Si Si O Si Si O O O O O O Si O O O O Si O O O O Si Si Si O O O Si Si Si O O O O O O O Si O O O Si O O Si Si O O Hf Hf O Hf Hf O Hf O O O O O Hf O O O O Hf O O Hf Hf Hf Hf Hf O Hf O O Hf Hf O O O O O O O O Hf O O Hf O Hf O O O O O Hf O O Hf O O O O O Hf O O O O Hf O Hf O O O Hf O O Ta O O O O Ta O O O O O O O O Ta O O Ta O Ta Ta O O O O Ta Ta O O O Ta O Ta O Ta O O O Ta O O", "tags": "111000101010110100111100010011000101110011101011010100111101110001110000212121122211121111122121111122212111222222222221211111122122211121121222111111111111111111111111111111111111111111", "positions_angstrom": [[7.639, 0.582, 10.291], [1.278, 7.879, 10.018], [9.464, 5.082, 12.954], [3.056, 2.138, 5.588], [9.836, 2.84, 7.88], [6.588, 8.017, 8.837], [6.536, 1.969, 16.648], [6.633, 6.939, 7.633], [2.789, 8.242, 9.615], [5.746, 5.693, 7.145], [4.446, 3.608, 11.243], [9.728, 3.36, 6.326], [8.736, 7.61, 13.18], [8.534, 6.1, 15.544], [7.892, 8.933, 8.682], [1.237, 0.675, 12.473], [4.562, 0.267, 6.755], [6.863, 2.815, 7.82], [5.916, 6.398, 11.522], [8.117, 2.975, 11.748], [6.676, 1.01, 12.754], [6.273, 7.263, 10.206], [1.737, 2.535, 6.421], [1.404, 1.349, 7.497], [3.181, 6.99, 7.0], [0.595, 6.427, 10.236], [0.522, 5.616, 8.83], [4.098, 9.515, 7.622], [8.793, 6.337, 12.204], [4.765, 9.985, 16.225], [2.936, 9.624, 8.773], [5.341, 8.984, 8.511], [10.031, 4.957, 6.451], [9.888, 9.658, 10.567], [1.696, 6.51, 6.599], [0.09, 0.466, 11.33], [2.898, 7.916, 13.294], [3.708, 8.432, 10.911], [3.284, 7.019, 8.635], [5.412, 4.876, 8.506], [3.263, 0.008, 16.06], [0.53, 1.388, 10.027], [4.866, 5.158, 11.445], [1.871, 3.975, 7.19], [2.922, 3.547, 10.7], [6.883, 3.196, 6.226], [1.646, 4.052, 11.587], [9.497, 3.569, 12.405], [3.531, 8.483, 6.499], [0.137, 3.553, 11.233], [0.426, 2.668, 5.465], [4.156, 8.495, 12.443], [5.512, 3.273, 8.62], [0.095, 1.511, 8.453], [9.598, 6.628, 10.826], [7.312, 5.775, 11.945], [1.547, 5.658, 11.322], [10.026, 2.74, 13.682], [6.562, 4.777, 6.096], [2.334, 9.189, 15.942], [4.529, 9.973, 12.961], [8.698, 10.075, 9.507], [9.449, 0.382, 8.355], [4.343, 6.039, 6.42], [8.344, 2.953, 5.618], [7.861, 1.352, 11.715], [5.437, 2.881, 10.181], [2.739, 0.819, 17.382], [0.892, 5.282, 7.291], [4.426, 1.811, 6.378], [4.299, 2.592, 7.802], [5.72, 2.302, 5.53], [6.689, 1.783, 26.004], [-0.237, 0.491, 22.36], [1.436, 0.64, 26.424], [0.341, 6.003, 22.061], [3.188, 1.79, 26.004], [4.973, 4.323, 22.794], [7.338, 8.197, 22.386], [1.433, 5.893, 26.432], [-0.315, 3.043, 24.425], [8.436, 8.333, 26.373], [8.936, 6.874, 22.033], [3.133, 0.987, 14.709], [2.837, 2.909, 22.303], [4.94, 0.64, 26.427], [7.784, 9.565, 19.016], [2.995, 9.803, 20.662], [1.295, 9.685, 22.799], [5.915, 9.32, 17.788], [9.748, 10.132, 20.557], [-0.317, 5.569, 24.617], [3.184, 7.043, 26.002], [2.794, 8.453, 22.33], [8.436, 9.701, 24.895], [6.663, 2.94, 22.261], [8.067, 5.408, 20.727], [6.671, 9.774, 21.303], [9.648, 8.701, 18.93], [8.664, 9.574, 22.882], [8.434, 5.891, 26.435], [-0.315, 1.786, 26.005], [4.937, 9.704, 24.899], [4.659, 9.378, 22.652], [4.936, 5.896, 26.431], [3.43, 4.011, 20.693], [1.414, 9.164, 18.724], [1.493, 4.388, 22.762], [6.688, 0.318, 24.607], [4.935, 3.082, 26.379], [8.437, 3.078, 26.387], [1.435, 9.707, 24.895], [1.432, 8.334, 26.368], [-0.315, 8.295, 24.415], [6.686, 7.04, 26.004], [-0.315, 0.322, 24.609], [8.435, 4.45, 24.912], [6.695, 3.041, 24.426], [4.932, 8.336, 26.374], [8.113, 2.35, 16.272], [3.186, 8.295, 24.416], [8.482, 1.561, 21.923], [-0.316, 3.478, 18.981], [3.544, 1.644, 19.866], [9.414, 7.728, 17.117], [3.937, 3.422, 18.729], [8.115, 4.31, 22.588], [6.69, 8.29, 24.417], [3.185, 5.568, 24.619], [4.76, 5.321, 19.025], [3.189, 0.321, 24.611], [4.936, 4.456, 24.909], [1.438, 3.081, 26.379], [5.078, 10.192, 19.244], [-0.403, 4.631, 20.58], [1.75, 5.764, 15.227], [-0.316, 7.042, 26.001], [8.724, 2.018, 19.166], [4.822, 5.466, 21.098], [8.434, 0.635, 26.425], [0.482, 7.926, 14.736], [6.688, 5.567, 24.618], [1.433, 4.454, 24.908], [3.188, 3.043, 24.422], [4.238, 7.832, 18.241], [8.997, 0.574, 16.162], [6.99, 0.422, 17.012], [-0.178, 4.678, 17.314], [5.383, 7.461, 12.628], [4.543, 2.685, 12.605], [2.409, 7.528, 15.028], [3.53, 7.091, 20.841], [0.921, 7.208, 20.366], [0.756, 1.611, 19.315], [6.48, 5.165, 16.824], [8.598, 6.962, 19.306], [5.54, 2.576, 17.743], [1.96, 3.457, 13.06], [1.694, 6.975, 22.932], [8.175, 6.055, 17.475], [1.882, 3.662, 18.462], [6.418, 4.179, 20.675], [5.015, 1.211, 13.634], [1.553, 3.017, 15.67], [4.934, 6.141, 17.233], [2.168, 0.511, 19.172], [9.276, 0.811, 12.244], [4.123, 6.962, 15.688], [1.32, 1.703, 22.036], [6.318, 1.591, 20.58], [9.203, 7.795, 15.04], [1.203, 1.948, 14.072], [8.387, 9.521, 15.247], [6.636, 7.413, 17.491], [3.7, 4.561, 16.908], [2.453, 7.579, 19.192], [1.996, 6.408, 17.88], [7.984, 0.68, 20.194], [5.744, 1.934, 15.184], [4.896, 0.174, 21.116], [8.274, 4.598, 18.74], [9.774, 10.362, 17.615], [6.436, 6.723, 21.298], [1.656, 4.564, 16.702], [4.596, 1.65, 22.343], [0.11, 0.813, 15.203]]}, "run_times": ["melt and quench of 2 cells with the learned potential PET-MAD, 64 runs (186 atoms): 2,757 to 5,511 s each on 4 vCPUs (AMD EPYC, Intel Xeon).", "r²SCAN relaxation, 128 runs (186 atoms): 140 to 1,916 s each on 16 vCPUs (AMD EPYC, Intel Xeon).", "HSE06 single point, 4 runs (186 atoms): 699 to 1,373 s each on 16 vCPUs (AMD EPYC, Intel Xeon)."]}